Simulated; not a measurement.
{"title": "H₂(g) + F* → H* + HF(g), at a surface Si atom on F-covered Si(111)", "sort": "exchange with a surface group", "process": "epitaxy on Si from the vapour, or its doping, pretreatment or contamination", "equation": "H₂(g) + F* → H* + HF(g)", "surface": "F-covered Si(111): unreconstructed. Each dangling bond bears F. The site is a surface Si atom. In the equation, * marks a group on the surface.", "molecules": ["hydrogen"], "series": [{"series": "exchange with a surface group, as the face changes (reaction: H₂(g) + F* → H* + HF(g); crystal: Si; cover of the other sites: F; at a surface Si atom)", "what_changes": "the face", "here": "(111)"}, {"series": "exchange with a surface group, as the crystal changes (reaction: H₂(g) + F* → H* + HF(g); face: (111); cover of the other sites: F)", "what_changes": "the crystal", "here": "Si, at a surface Si atom"}], "method": {"slab": "The slab has 8 atomic layers, and was built at the bulk's r²SCAN+rVV10 lattice constants. Its lowest two layers are held, as is the underside's ending of H. The top's reconstruction and cover were chosen, and weren't tested against others. For this record DFT relaxed all but the 27 held atoms of the slab's 90 (Si₇₂H₉F₉), in a periodic cell of 11.53 by 11.53 Å at 120° (1.15 nm²) that is 27.5 Å high.", "dft": "Plane-wave PAW DFT in our DFT code, with a cutoff of 570 eV (around which the plane waves fade out), a 2×2 mesh of k-points shifted from Γ by 0.5 and 0.5 of a step, Gaussian smearing of 0.02 eV and a dipole correction. Each gas is one molecule in a box, at the same cutoff. Structures were converged on r²SCAN+rVV10's own forces, to 0.03 eV/Å unless a doubt says otherwise, by our optimiser, in which a learned potential only chooses the next point. Each energy is then a single point with a search for lower electronic states, magnetic ones included. The values in HSE06-D3(BJ), rev-vdW-DF2 and RPBE are such single points on r²SCAN+rVV10's structures, and not those methods' own minima or saddles. RPBE has no dispersion term, so can put a state that dispersion binds, as it does a large adsorbed molecule, far too high.", "search": "Paths were searched with the potential PET-MAD (PET-MAD-S 1.6, learned from r²SCAN without spin), with D3(BJ) added. From 1 choice of reacting atoms it relaxed 107 poses with the bonds half made, tried to climb from 13 of them to saddles, and drove the bonds from 10 other starts, and found 23 paths, repeats included. One of the lowest paths was then tried in DFT. Each saddle has a negative curvature in DFT, and was followed down on both sides. A lower path, or another reaction altogether, may exist. Any barrier between the gas and the path's start wasn't searched for in DFT.", "clusters": "A value “on a cluster” is the slab's in HSE06-D3(BJ), plus the named method's less HSE06-D3(BJ)'s on H11FSi4, which is cut from each structure around the reacting atoms, with H on its 9 cut bonds. A gas is its own cluster. Those runs are our DFT code's, all-electron and scalar-relativistic, with the functionals in x2c-TZVPPall with added diffuse functions, and with no counterpoise correction. CCSD(T) is on restricted Hartree–Fock orbitals, with a frozen core and frozen natural orbitals, in x2c-TZVPPall, and MP2 adds the step to x2c-QZVPPall with diffuse functions, without extrapolating. Whatever the cluster leaves out, such as most of a molecule's binding by dispersion, stays the hybrid's. As a test of the cut, the change from r²SCAN+rVV10 to HSE06-D3(BJ) in the barrier differs by 0.03 eV between cluster and slab, or 2% of that value.", "zero_point_terms": "They are harmonic, from the vibrations of 7 atoms at and around the reacting bonds, with all the others held. Each is for r²SCAN+rVV10's own states, and needn't suit a method whose value is between others.", "warnings": "The optimiser's points go through the program's interface for dynamics, which can warn of a trajectory's energy whenever the search jumps to an unrelated structure. A real change of electronic state at a given structure shows against its single point, and is then listed as a doubt."}, "known_errors": ["This sort of step hasn't been checked against measurements. Where 17 of our saddles' energies from the gas were set against experiments, mostly for small molecules on silicon and metals, r²SCAN+rVV10 was off by 0.38 eV on average (70% of their mean size), and too low in 16. On the same structures the error was 0.30 eV (55%) in rev-vdW-DF2, 0.28 eV (51%) in RPBE.", "In 94 random steps of this kind, a second search with two to four times the tries found a path more than 0.1 eV lower, or one with no barrier, in 6, where barriers averaged 1.0 eV. Six slower ones hadn't ended, and neither search can find a mechanism that wasn't among its routes.", "On our structures, mostly of non-metals, VASP's single points repeated 133 of r²SCAN+rVV10's barriers to 0.008 eV on average (1% of their mean size), and 159 reaction energies to 0.012 eV (1%). A finer k-mesh moved such values by under 0.01 eV on average (under 1%), and by 0.17 eV at most.", "Energies are electronic ones, extrapolated to no smearing, with no zero-point, thermal or entropy terms and no spin–orbit coupling. They hold for this slab and coverage, and the slab's size wasn't varied for this case."], "reacting_bonds": {"site_and_mechanism": "the two bonds swap partners", "bonds_to_form": ["H91–Si5", "H92–F89"], "bonds_to_break": ["H91–H92", "Si5–F89"]}, "outcome": "One saddle was found on the path.", "values": [{"quantity": "barrier", "definition": "The energy of the saddle less that of the path's start.", "eV": {"r²SCAN+rVV10": 2.15, "CCSD(T) on a cluster": 2.45, "HSE06-D3(BJ)": 2.18, "rev-vdW-DF2": 2.1, "RPBE": 2.27, "ωB97M-V on a cluster": 2.32}, "agreement": "The slab's 3 methods with dispersion span 0.08 eV, or 4% of r²SCAN+rVV10's value.", "zero_point_term_to_add_eV": {"r²SCAN+rVV10": 0.04}}, {"quantity": "saddle's energy from the gas", "definition": "The energy of the saddle less that of the reactants apart. It's negative where the saddle lies below the gas's level.", "eV": {"r²SCAN+rVV10": 2.13, "CCSD(T) on a cluster": 2.41, "HSE06-D3(BJ)": 2.13, "rev-vdW-DF2": 2.06, "RPBE": 2.28, "ωB97M-V on a cluster": 2.27}, "agreement": "The slab's 3 methods with dispersion agree on the sign, and span 0.07 eV, or 3% of r²SCAN+rVV10's value. RPBE, without dispersion, has the same sign as r²SCAN+rVV10.", "zero_point_term_to_add_eV": {"r²SCAN+rVV10": 0.08}}, {"quantity": "reverse barrier", "definition": "The energy of the saddle less that of the path's end.", "eV": {"r²SCAN+rVV10": 1.42, "CCSD(T) on a cluster": 1.75, "HSE06-D3(BJ)": 1.57, "rev-vdW-DF2": 1.36, "RPBE": 1.49, "ωB97M-V on a cluster": 1.61}, "agreement": "The slab's 3 methods with dispersion span 0.21 eV, or 15% of r²SCAN+rVV10's value.", "zero_point_term_to_add_eV": {"r²SCAN+rVV10": -0.1}}, {"quantity": "adsorption energy", "definition": "The energy of the path's start less that of the reactants apart. It's negative where the gas binds, before it reacts. Only places near the reacting sites were searched.", "eV": {"r²SCAN+rVV10": -0.03, "CCSD(T) on a cluster": -0.04, "HSE06-D3(BJ)": -0.05, "rev-vdW-DF2": -0.04, "RPBE": 0.01, "ωB97M-V on a cluster": -0.04}, "agreement": "The slab's 3 methods with dispersion agree on the sign, and span 0.02 eV.", "zero_point_term_to_add_eV": {"r²SCAN+rVV10": 0.04}}, {"quantity": "reaction energy", "definition": "The energy of the products apart less that of the reactants apart. It's negative where the step releases energy. The surface after was relaxed from this path's end, and may not be in its lowest form.", "eV": {"r²SCAN+rVV10": 0.93, "CCSD(T) on a cluster": 0.82, "HSE06-D3(BJ)": 0.73, "rev-vdW-DF2": 0.88, "RPBE": 0.73, "ωB97M-V on a cluster": 0.84}, "agreement": "The slab's 3 methods with dispersion agree on the sign, and span 0.20 eV, or 22% of r²SCAN+rVV10's value. RPBE, without dispersion, has the same sign as r²SCAN+rVV10.", "zero_point_term_to_add_eV": {"r²SCAN+rVV10": 0.12}}, {"quantity": "reaction energy before anything leaves", "definition": "The energy of the path's end less that of the reactants apart.", "eV": {"r²SCAN+rVV10": 0.71, "CCSD(T) on a cluster": 0.66, "HSE06-D3(BJ)": 0.56, "rev-vdW-DF2": 0.7, "RPBE": 0.78, "ωB97M-V on a cluster": 0.67}, "agreement": "The slab's 3 methods with dispersion agree on the sign, and span 0.15 eV, or 21% of r²SCAN+rVV10's value. RPBE, without dispersion, has the same sign as r²SCAN+rVV10.", "zero_point_term_to_add_eV": {"r²SCAN+rVV10": 0.18}}, {"quantity": "desorption energy of what leaves", "definition": "The energy of the products apart less that of the path's end. It includes the surface's relaxation afterwards, and no barrier to it was searched for.", "eV": {"r²SCAN+rVV10": 0.22, "CCSD(T) on a cluster": 0.16, "HSE06-D3(BJ)": 0.17, "rev-vdW-DF2": 0.17, "RPBE": -0.05, "ωB97M-V on a cluster": 0.17}, "agreement": "The slab's 3 methods with dispersion agree on the sign, and span 0.05 eV, or 23% of r²SCAN+rVV10's value. RPBE, without dispersion, has the opposite sign to r²SCAN+rVV10.", "zero_point_term_to_add_eV": {"r²SCAN+rVV10": -0.06}}], "rate_constants": {"about": "log₁₀ of rates in s⁻¹ over one saddle at one site, by harmonic transition-state theory. Each takes its method's energies, and r²SCAN+rVV10's quantum vibrations of the atoms that the zero-point terms cover, with those under 50 cm⁻¹ raised to that. The spread is that of the methods with dispersion. It isn't the whole error, since tunnelling, other paths, anharmonic motion and the other atoms' entropy are left out. None is given where a barrier is too low for the theory, or from a molecule that the method binds by under 3kT. They haven't been checked against measurements, and aren't rates of growth or etching.", "tables": [{"of": "From the gas over the saddle. It's for a free site and an ideal gas at 1 Torr, and holds while adsorbed molecules mostly desorb again. None is given where they would mostly fill the site.", "rates": [{"celsius": 400, "log10_per_second": {"r²SCAN+rVV10": -11.8, "CCSD(T) on a cluster": -13.9, "HSE06-D3(BJ)": -11.9, "rev-vdW-DF2": -11.4, "RPBE": -13.0, "ωB97M-V on a cluster": -12.9}, "spread_in_decades": 2.5}, {"celsius": 600, "log10_per_second": {"r²SCAN+rVV10": -8.1, "CCSD(T) on a cluster": -9.8, "HSE06-D3(BJ)": -8.1, "rev-vdW-DF2": -7.8, "RPBE": -9.0, "ωB97M-V on a cluster": -9.0}, "spread_in_decades": 2.0}, {"celsius": 800, "log10_per_second": {"r²SCAN+rVV10": -5.8, "CCSD(T) on a cluster": -7.1, "HSE06-D3(BJ)": -5.8, "rev-vdW-DF2": -5.5, "RPBE": -6.5, "ωB97M-V on a cluster": -6.5}, "spread_in_decades": 1.6}, {"celsius": 1000, "log10_per_second": {"r²SCAN+rVV10": -4.1, "CCSD(T) on a cluster": -5.3, "HSE06-D3(BJ)": -4.2, "rev-vdW-DF2": -3.9, "RPBE": -4.7, "ωB97M-V on a cluster": -4.7}, "spread_in_decades": 1.4}]}]}, "states": {"about": "All of these are r²SCAN+rVV10's, unless a key names another method. An atom's number is its place in the cell, and a bonded neighbour is any atom within about 1.3 times the sum of the covalent radii, which at a saddle can be a mere contact. Energies count from the surface before the step, with any arriving gas far away. An imaginary wavenumber is from DFT's curvature along a direction that the optimiser's model gave, so its size is a lower limit. Stiff vibrations are the harmonic ones above 1300 cm⁻¹, of the atoms around the reacting bonds alone. Bader's charges are left out where their basins were doubtful, and on a slab with covalent bonds between like atoms, where their signs can mislead. Löwdin's are on another scale, and are too positive by the electrons that their orbitals miss, as their mean shows. A slab's gap and edges are those of the whole thin slab at its k-points, surface states and underside included, so they aren't the material's own. Those points omit Γ, so they can overstate even the slab's gap, and serve only to compare states. Where a molecule has no bound empty level, its LUMO is a state of its box. The dipole is the whole cell's, and is positive where its positive end is on top.", "in_order": [{"state": "the surface before the step", "is": "a minimum", "lengths_Å": {"Si5–F89": 1.6}, "bonded_neighbours_Å": {"Si5": "F89 1.60, Si18 2.34, Si14 2.34, Si17 2.35", "F89": "Si5 1.60"}, "loewdin_charges_e": {"Si5": 0.73, "F89": -0.46, "mean of all atoms": 0.05}, "gap_eV": {"r²SCAN+rVV10": 1.16, "HSE06-D3(BJ)": 1.59}, "band_edges_from_the_vacuum_eV": {"r²SCAN+rVV10": {"highest_filled": -6.79, "lowest_empty": -5.63}, "HSE06-D3(BJ)": {"highest_filled": -7.16, "lowest_empty": -5.58}}, "dipole_e_Å": -1.22}, {"state": "the arriving gas", "is": "a molecule of H₂", "lengths_Å": {"H91–H92": 0.74}, "stiff_vibrations_per_cm": [4431], "bonded_neighbours_Å": {"H91": "H92 0.74", "H92": "H91 0.74"}, "loewdin_charges_e": {"H91": 0.04, "H92": 0.04, "mean of all atoms": 0.04}, "homo_lumo_gap_eV": {"r²SCAN+rVV10": 10.91, "HSE06-D3(BJ)": 11.49}}, {"state": "the path's start", "is": "a minimum", "energy_eV": -0.03, "lengths_Å": {"H91–Si5": 4.37, "H92–F89": 2.94, "H91–H92": 0.74, "Si5–F89": 1.6}, "stiff_vibrations_per_cm": [4420], "bonded_neighbours_Å": {"Si5": "F89 1.60, Si17 2.34, Si14 2.34, Si18 2.35", "F89": "Si5 1.60", "H91": "H92 0.74", "H92": "H91 0.74"}, "loewdin_charges_e": {"Si5": 0.73, "F89": -0.46, "H91": 0.04, "H92": 0.04, "mean of all atoms": 0.05}, "gap_eV": {"r²SCAN+rVV10": 1.16, "HSE06-D3(BJ)": 1.59}, "dipole_e_Å": -1.21}, {"state": "the saddle", "is": "a saddle", "energy_eV": 2.13, "lengths_Å": {"H91–Si5": 1.69, "H92–F89": 1.22, "H91–H92": 0.97, "Si5–F89": 1.98}, "angles_deg": {"H92–H91–Si5": 81, "F89–Si5–H91": 69, "H91–H92–F89": 146, "Si5–F89–H92": 64}, "imaginary_wavenumber_per_cm": 1084, "stiff_vibrations_per_cm": [1699, 2018], "bonded_neighbours_Å": {"Si5": "H91 1.69, H92 1.82, F89 1.98, Si14 2.35, Si17 2.35, Si18 2.39", "F89": "H92 1.22, Si5 1.98", "H91": "H92 0.97, Si5 1.69", "H92": "H91 0.97, F89 1.22, Si5 1.82"}, "loewdin_charges_e": {"Si5": 0.49, "F89": -0.48, "H91": -0.05, "H92": 0.34, "mean of all atoms": 0.05}, "gap_eV": {"r²SCAN+rVV10": 1.16, "HSE06-D3(BJ)": 1.58}, "dipole_e_Å": -1.03}, {"state": "the path's end", "is": "a minimum", "energy_eV": 0.71, "lengths_Å": {"H91–Si5": 1.48, "H92–F89": 0.93, "H91–H92": 3.1, "Si5–F89": 3.31}, "stiff_vibrations_per_cm": [2224, 3939], "bonded_neighbours_Å": {"Si5": "H91 1.48, Si18 2.34, Si14 2.34, Si17 2.35", "F89": "H92 0.93", "H91": "Si5 1.48", "H92": "F89 0.93"}, "loewdin_charges_e": {"Si5": 0.18, "F89": -0.46, "H91": 0.01, "H92": 0.51, "mean of all atoms": 0.04}, "gap_eV": {"r²SCAN+rVV10": 1.18, "HSE06-D3(BJ)": 1.6}, "dipole_e_Å": -1.07}, {"state": "the surface after the step", "is": "a minimum", "lengths_Å": {"H91–Si5": 1.49}, "stiff_vibrations_per_cm": [2185], "bonded_neighbours_Å": {"Si5": "H91 1.49, Si14 2.34, Si18 2.34, Si17 2.35", "H91": "Si5 1.49"}, "loewdin_charges_e": {"Si5": 0.17, "H91": -0.01, "mean of all atoms": 0.05}, "gap_eV": {"r²SCAN+rVV10": 1.17, "HSE06-D3(BJ)": 1.6}, "band_edges_from_the_vacuum_eV": {"r²SCAN+rVV10": {"highest_filled": -6.59, "lowest_empty": -5.42}, "HSE06-D3(BJ)": {"highest_filled": -6.95, "lowest_empty": -5.34}}, "dipole_e_Å": -1.08}, {"state": "the leaving gas", "is": "a molecule of HF", "lengths_Å": {"H92–F89": 0.92}, "stiff_vibrations_per_cm": [4092], "bonded_neighbours_Å": {"F89": "H92 0.92", "H92": "F89 0.92"}, "loewdin_charges_e": {"F89": -0.46, "H92": 0.53, "mean of all atoms": 0.04}, "homo_lumo_gap_eV": {"r²SCAN+rVV10": 9.74, "HSE06-D3(BJ)": 10.74}}]}, "structures": {"about": "Positions in Å of the reacting groups and the atoms that hold them, with the vacuum along +z. The slab is periodic in its plane, so two bonded atoms may be printed a cell apart. The minima and saddles are r²SCAN+rVV10's.", "the path's start": "Si5 1.92 5.55 17.66; Si14 1.92 3.33 16.90; Si17 0.00 6.66 16.90; Si18 3.85 6.66 16.91; F89 1.90 5.55 19.26; H91 4.24 4.68 21.27; H92 3.55 4.44 21.43", "the saddle": "Si5 1.86 5.50 17.73; Si14 1.93 3.30 16.92; Si17 -0.01 6.67 16.92; Si18 3.78 6.62 16.87; F89 0.74 4.87 19.24; H91 2.57 5.88 19.22; H92 1.78 5.44 19.55", "the path's end": "Si5 1.95 5.56 17.71; Si14 1.92 3.34 16.94; Si17 0.02 6.65 16.95; Si18 3.84 6.66 16.87; F89 0.13 4.70 20.33; H91 2.06 5.61 19.19; H92 -0.75 4.99 20.35"}, "run_times": ["relaxations with the learned potential PET-MAD and D3(BJ) (90 atoms): 34 s on 8 vCPUs (AMD EPYC).", "search for the step's paths with the learned potential PET-MAD and D3(BJ) (92 atoms): 806 s on 16 vCPUs (AMD EPYC).", "r²SCAN+rVV10 relaxation in our DFT code, with the learned potential PET-MAD choosing the steps, 3 runs (90 to 92 atoms): 38 to 75 s each on 16 vCPUs (AMD EPYC, Intel Xeon).", "r²SCAN+rVV10 single point in our DFT code, with a search for lower electronic states, 6 runs (90 to 92 atoms): 75 to 223 s each on 16 vCPUs (AMD EPYC 9R45, Intel Xeon, Intel Xeon 6975P-C).", "r²SCAN+rVV10 relaxation of a molecule in our DFT code, with the learned potential PET-MAD choosing the steps, 2 runs (2 atoms): 19 to 30 s each on 8 vCPUs (AMD EPYC).", "r²SCAN+rVV10 single point of a molecule in our DFT code, with a search for lower electronic states, 2 runs (2 atoms): 32 to 35 s each on 8 vCPUs (AMD EPYC, Intel Xeon).", "r²SCAN+rVV10 search for saddles and their ends in our DFT code, with the learned potential PET-MAD choosing the steps (92 atoms): 719 s on 16 vCPUs (Intel Xeon).", "rev-vdW-DF2 single point of a molecule in our DFT code, with a search for lower electronic states, 2 runs (2 atoms): 13 to 31 s each on 8 vCPUs (Intel Xeon).", "RPBE single point of a molecule in our DFT code, with a search for lower electronic states, 2 runs (2 atoms): 9 to 15 s each on 8 vCPUs (AMD EPYC, Intel Xeon).", "HSE06-D3(BJ) single point of a molecule in our DFT code, with a search for lower electronic states, 2 runs (2 atoms): 13 to 24 s each on 8 vCPUs (AMD EPYC).", "rev-vdW-DF2 single point in our DFT code, with a search for lower electronic states (90 atoms): 103 s on 16 vCPUs (Intel Xeon 6975P-C).", "RPBE single point in our DFT code, with a search for lower electronic states (90 atoms): 59 s on 16 vCPUs (AMD EPYC).", "HSE06-D3(BJ) single point in our DFT code, with a search for lower electronic states (90 atoms): 543 s on 16 vCPUs (AMD EPYC).", "rev-vdW-DF2 single points on 4 structures in our DFT code, with a search for lower electronic states (92 atoms): 344 s on 16 vCPUs (Intel Xeon).", "RPBE single points on 4 structures in our DFT code, with a search for lower electronic states (92 atoms): 272 s on 16 vCPUs (Intel Xeon).", "HSE06-D3(BJ) single points on 4 structures in our DFT code, with a search for lower electronic states (92 atoms): 2,606 s on 16 vCPUs (Intel Xeon).", "r²SCAN+rVV10 force constants by finite differences in our DFT code, 5 runs (90 to 92 atoms): 459 to 853 s each on 16 vCPUs (Intel Xeon).", "r²SCAN+rVV10 force constants by finite differences in our DFT code, 2 runs (2 atoms): 34 to 36 s each on 8 vCPUs (AMD EPYC).", "single points of a molecule or a capped cluster in HSE06-D3(BJ), ωB97M-V, r²SCAN+rVV10, in a triple-zeta basis, in our DFT code, 7 runs (2 to 16 atoms): 3 to 12 s each on 8 vCPUs (Intel Xeon).", "CCSD(T) of a molecule or a capped cluster in a triple-zeta basis, with MP2 in a quadruple-zeta one, in our DFT code, 7 runs (2 to 16 atoms): 4 to 81 s each on 8 vCPUs (AMD EPYC, Intel Xeon)."]}